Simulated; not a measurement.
{"film": "amorphous CaMgSi₂O₆", "guest": "Mn", "charge": "+2", "method": "Plane-wave PAW DFT in our DFT code, at Γ, in fixed periodic cells with one added atom of the guest. Many starts were proposed by a learned potential, and r²SCAN found every structure here, with a cutoff of 330 eV, coarse grids and a held total spin. Energies are single points at those structures, with a free spin and the program's search for lower electronic states, in r²SCAN, r²SCAN+rVV10 and PBEsol at 570 eV, and in HSE06 and DD-PBE0 at 510 eV. (The cutoffs are smooth, and the program's warnings quote their upper ends, 10% higher.) Another method may prefer another site, spin or path than r²SCAN's. DD-PBE0 is PBE0 with 1/ε∞ of exact exchange, here 0.38. A full shell with a wide gap was tested for a magnetic state only in r²SCAN. There is no spin–orbit coupling, and no thermal or zero-point term. A cell's highest filled and lowest empty Kohn–Sham levels are given where they lie at the guest, shifted for its images, which can put them outside the gap.", "cells": "The film is modelled by 6 periodic cells, with no surface, which were chosen from 8 for a low energy, a wide gap and few dangling bonds. First the learned potential PET-MAD-S 1.6 quenched them from the melt at a median rate of about 70 K/ps, with springs to keep hot anions from pairing. r²SCAN, in an earlier build of our DFT code, then aged each by keeping whichever of over 100 local disturbances lowered it, and r²SCAN+rVV10 relaxed it to zero stress. This record uses 2 of them.", "check_against_measurements": "This film and charge haven't been checked. In the method's main check, which it missed, singly charged ions' barriers in SiO₂ and As₂Se₃ were about a quarter too low. Six looser comparisons were from 56% too low to 31% too high, and four disputed or doubtful measurements were missed by factors of 2 to 9.", "known_errors": "Cells' barriers scatter by a median 21% of their mean. A missed chain leaves a barrier too high, and a missed site too low. Searched twice as hard from another seed, 11 barriers under 2.8 eV moved by a mean of 7% (37% at worst). Higher ones are usually too high: 11 moved by a mean of 12% (39% at worst), mostly downwards. The RPA, at r²SCAN's structures, differed from 113 full shells' barriers by a mean of 4%, and VASP's r²SCAN from 14 barriers by 1%. In cells four times as large, 9 barriers at charge +1 moved by a mean of 1.4%, and 3 other saddles weren't found again. Real films have rarer and deeper traps, and other defects, than a few small cells do.", "film_alone": {"atoms_in_a_cell": {"Ca": 11, "Mg": 11, "O": 66, "Si": 22}, "density_g_per_cm3": 2.88, "r²SCAN_permittivity_at_Γ_as_a_median_of_three_cells": {"static": 7.91, "optical": 2.63}, "gap_at_Γ_eV": {"r²SCAN": 4.8, "r²SCAN+rVV10": 4.7, "PBEsol": 4.13, "HSE06": 5.9, "DD-PBE0": 7.95}}, "definitions": "A cell's barrier is the highest top on the lowest chain of hops found that takes the guest from its lowest site to a site at least 10 Å away, and counts from the lowest site. The search, in r²SCAN, pulled the guest from the low sites in many directions, ran elastic bands between some of them, converged the saddles that mattered, and relaxed to both sides of each. The other methods were run only at the first site and r²SCAN's one or two highest tops, so they can miss their own highest. It's that atom's own barrier, with no field and no other defect. The charge is the whole cell's, and the barrier has no correction for its images. The film's strain energy is that of its atoms as they stand, with the guest taken away, over the untouched film. Its lasting change compares the last site with the first, each emptied and relaxed. Two of the film's atoms count as bonded up to 0.33 Å over their covalent radii's sum, unless both are Si, Ge, B or P and they share two or more N, O or C neighbours. A bond is listed as broken or made only if their distance also changes by over 0.5 Å, and a metal's contacts with metals, Si or Ge aren't listed.", "this_charge's_mean_energy_over_the_stablest_at_mid-gap_eV": {"r²SCAN": 0.0, "HSE06": 0.0}, "mean_barrier_eV": {"r²SCAN": 2.28, "r²SCAN+rVV10": 2.28, "PBEsol": 2.05, "HSE06": 2.27, "DD-PBE0": 2.24}, "methods_spread_percent_of_r²SCAN's": 10, "methods_agree_on_the_cells'_order": true, "rates": {"about": "log₁₀ of the rate a second of such a move, from each method's mean barrier, with an assumed prefactor of 10¹³ a second, no field, and the film and the charge unchanged. An error of 0.2 eV is 1.5 powers of ten at 400 °C.", "100 °C": {"r²SCAN": -17.8, "r²SCAN+rVV10": -17.8, "PBEsol": -14.7, "HSE06": -17.7, "DD-PBE0": -17.3, "r²SCAN's_slowest_and_fastest_cells": [-18.9, -16.6]}, "400 °C": {"r²SCAN": -4.1, "r²SCAN+rVV10": -4.1, "PBEsol": -2.3, "HSE06": -4.0, "DD-PBE0": -3.8, "r²SCAN's_slowest_and_fastest_cells": [-4.7, -3.4]}}, "by_cell": {"cell 1": {"search": "4 paths that a learned potential proposed, 198 pulls and 7 bands met 96 sites and 31 converged saddles, in 8,483 force calls, of which the last 3,678 gained little or nothing.", "barrier_eV": {"r²SCAN": 2.19, "r²SCAN+rVV10": 2.2, "PBEsol": 1.83, "HSE06": 2.18, "DD-PBE0": 2.21}, "r²SCAN": {"lowest_site": {"film's_bonds_changed": {"broken": {"Ca–O": 3, "Mg–O": 1}, "made": {"Ca–O": 4}}, "neighbours_Å": "O 2.04, O 2.05, O 2.06, O 2.19, O 2.65", "guest's_Bader_charge_e": 1.51, "cell's_moment_μB": 5.0, "guest's_Hirshfeld_moment_μB": 4.55, "highest_filled_level": {"over_the_film's_valence_edge_eV": 0.57, "share_on_the_guest": 0.66}, "film's_strain_energy_eV": 3.21}, "highest_top": {"distance_from_the_lowest_site_Å": 9.8, "film's_bonds_changed_since_then": {"broken": {"Ca–O": 7, "Mg–O": 1}, "made": {"Ca–O": 6, "Mg–O": 1}}, "neighbours_Å": "O 1.94, O 1.94, O 1.99, O 2.23, Ca 3.07", "guest's_Bader_charge_e": 1.41, "cell's_moment_μB": 5.0, "guest's_Hirshfeld_moment_μB": 4.41, "highest_filled_level": {"over_the_film's_valence_edge_eV": 0.34, "share_on_the_guest": 0.61}, "lowest_empty_level": {"over_the_film's_valence_edge_eV": 3.2, "share_on_the_guest": 0.56}, "film's_strain_energy_eV": 4.31, "atoms_within_3.6_Å_of_the_guest_xyz": "O 0.85 -1.60 0.68; O 1.08 1.50 -0.57; O -1.88 0.57 -0.32; O 0.39 -1.32 -1.76; Si 0.64 -2.52 -0.66; Mg 0.73 1.03 -2.48; Si -2.37 0.49 -1.86; Ca -1.04 0.91 2.74; O 1.37 0.14 2.92; O -1.17 0.75 -2.95; Si 1.11 3.12 -0.65; Mg 0.95 -2.07 2.50; O -0.79 -3.34 -0.49"}, "hops": [{"top_eV": 0.72, "neighbours_at_the_top_Å": "O 2.03, O 2.04, O 2.06", "next_site_eV": 0.38, "guest_moves_Å": 2.9, "film's_largest_move_Å": 1.3}, {"top_eV": 2.04, "neighbours_at_the_top_Å": "O 1.99, O 2.14, O 2.21, O 2.25, O 2.40, Si 2.43", "next_site_eV": 1.22, "neighbours_there_Å": "O 2.12, O 2.16, O 2.17, O 2.32, O 2.32, O 2.41", "guest_moves_Å": 3.7, "film's_largest_move_Å": 0.8, "lesser_sites_passed": 1}, {"top_eV": 1.4, "neighbours_at_the_top_Å": "O 1.98, O 2.03, O 2.12, O 2.59", "next_site_eV": 1.04, "neighbours_there_Å": "O 1.97, O 2.06, O 2.07, O 2.12", "guest_moves_Å": 1.6, "film's_largest_move_Å": 1.3}, {"top_eV": 2.19, "neighbours_at_the_top_Å": "O 1.94, O 1.94, O 1.99, O 2.23, Ca 3.07", "next_site_eV": 1.84, "neighbours_there_Å": "O 1.95, O 2.01, O 2.20, O 2.21", "guest_moves_Å": 3.0, "film's_largest_move_Å": 2.3, "lesser_sites_passed": 4}], "film's_bonds_changed_at_the_end": {"broken": {"Ca–O": 8, "Mg–O": 1}, "made": {"Ca–O": 6, "Mg–O": 1}}, "lasting_change_in_the_film_eV": 0.0}}, "cell 2": {"search": "11 paths that a learned potential proposed, 747 pulls (66 of them drawing together atoms of the film that had lost a bond) and 16 bands met 379 sites and 108 converged saddles, in 35,500 force calls, of which the last 4,241 gained little or nothing. It had gone on from a lower site that was found after it first ended.", "barrier_eV": {"r²SCAN": 2.36, "r²SCAN+rVV10": 2.36, "PBEsol": 2.28, "HSE06": 2.36, "DD-PBE0": 2.28}, "r²SCAN": {"lowest_site": {"film's_bonds_changed": {"broken": {"Ca–O": 17, "Mg–O": 11, "Si–O": 3}, "made": {"Ca–O": 18, "Mg–O": 13, "Si–O": 2}}, "neighbours_Å": "O 1.99, O 2.05, O 2.13, O 2.29, O 2.47", "guest's_Bader_charge_e": 1.52, "cell's_moment_μB": 5.0, "guest's_Hirshfeld_moment_μB": 4.56, "highest_filled_level": {"over_the_film's_valence_edge_eV": 0.43, "share_on_the_guest": 0.67}, "film's_strain_energy_eV": 3.12, "atoms_within_3.6_Å_of_the_guest_xyz": "O -0.24 -1.97 -0.04; O -1.04 1.14 -1.36; O 1.98 0.80 0.00; O -2.10 0.13 0.90; O 0.07 0.01 2.47; Si -1.58 0.04 2.40; Si 1.90 2.39 0.52; Si -0.51 1.15 -2.88; Si 0.86 -2.99 0.51; O 0.68 2.72 1.49; Mg -2.60 1.82 -0.35; O -0.11 -0.39 -3.25; O 1.79 -1.84 -2.20; Mg 3.29 -0.70 0.40; O 2.32 -2.44 0.96; Mg 2.38 1.58 -2.09"}, "highest_top": {"distance_from_the_lowest_site_Å": 9.3, "film's_bonds_changed_since_then": {"broken": {"Ca–O": 6, "Mg–O": 5, "Si–O": 1}, "made": {"Ca–O": 6, "Mg–O": 4, "Si–O": 1}}, "neighbours_Å": "O 2.08, O 2.15, O 2.18, O 2.21, Si 2.48, O 2.53", "guest's_Bader_charge_e": 1.5, "cell's_moment_μB": 5.0, "guest's_Hirshfeld_moment_μB": 4.53, "highest_filled_level": {"over_the_film's_valence_edge_eV": -0.29, "share_on_the_guest": 0.57}, "lowest_empty_level": {"over_the_film's_valence_edge_eV": 3.25, "share_on_the_guest": 0.79}, "film's_strain_energy_eV": 2.73}, "hops": [{"neighbours_at_the_top_Å": "O 1.98, O 2.09, O 2.20, O 2.44, O 2.64", "neighbours_there_Å": "O 1.99, O 2.03, O 2.19, O 2.19, O 2.50", "guest_moves_Å": 0.2, "film's_largest_move_Å": 1.7}, {"neighbours_at_the_top_Å": "O 2.03, O 2.04, O 2.15, O 2.17, O 2.50", "neighbours_there_Å": "O 2.06, O 2.07, O 2.13, O 2.23, O 2.40", "guest_moves_Å": 1.4, "film's_largest_move_Å": 1.2, "lesser_sites_passed": 1}, {"neighbours_at_the_top_Å": "O 1.96, O 2.05, O 2.25, O 2.32, O 2.39", "neighbours_there_Å": "O 1.96, O 1.99, O 2.10, O 2.23, O 2.48", "guest_moves_Å": 2.9, "film's_largest_move_Å": 2.2, "lesser_sites_passed": 1}, {"neighbours_at_the_top_Å": "O 1.90, O 1.97, O 2.00, O 2.26", "neighbours_there_Å": "O 1.98, O 2.02, O 2.17, O 2.17, O 2.23, O 2.53", "guest_moves_Å": 2.3, "film's_largest_move_Å": 1.3}, {"neighbours_at_the_top_Å": "O 1.92, O 1.92, O 1.95, O 2.58", "neighbours_there_Å": "O 1.98, O 1.99, O 2.04, O 2.14", "guest_moves_Å": 2.1, "film's_largest_move_Å": 1.9, "lesser_sites_passed": 1}, {"neighbours_at_the_top_Å": "O 2.08, O 2.15, O 2.18, O 2.21, Si 2.48, O 2.53", "neighbours_there_Å": "O 2.02, O 2.04, O 2.07, O 2.18, O 2.26", "guest_moves_Å": 4.2, "film's_largest_move_Å": 1.8, "lesser_sites_passed": 1}], "film's_bonds_changed_at_the_end": {"broken": {"Ca–O": 3, "Mg–O": 4, "Si–O": 1}, "made": {"Ca–O": 4, "Mg–O": 4, "Si–O": 1}}, "lasting_change_in_the_film_eV": -0.75}}}, "run_times": ["further relaxations at one charge, in r²SCAN at the searches' cutoff, in our DFT code, 2 runs (111 atoms): 122 s each on one H100.", "a stretch of the search for hops, in r²SCAN at the searches' cutoff, in our DFT code, 6 runs (111 atoms): 535 to 4,084 s each on one H100.", "searches for saddles and their ends with a learned potential, and not DFT, 6 runs (111 atoms): 281 to 609 s each on one shared H100.", "saddles from proposed paths, in r²SCAN at the searches' cutoff, in our DFT code, 3 runs (111 atoms): 164 to 212 s each on one H100.", "single points in r²SCAN, with the search for lower states, in our DFT code, 9 runs (110 to 111 atoms): 101 to 723 s each on 8 vCPUs (AMD EPYC 9755).", "single points in r²SCAN, then r²SCAN+rVV10, then PBEsol, with the search for lower states, in our DFT code, 5 runs (111 atoms): 232 to 388 s each on 8 vCPUs (AMD EPYC 9755).", "single points in HSE06, then DD-PBE0, with the search for lower states, in our DFT code, 5 runs (111 atoms): 30 to 37 s each on one H100.", "relaxations of the film with the guest taken out, in r²SCAN at the searches' cutoff, in our DFT code, 3 runs (110 atoms): 173 to 439 s each on 4 vCPUs (AMD EPYC 9755).", "bands that could complete a lower chain, in r²SCAN at the searches' cutoff, in our DFT code (111 atoms): 66 s on one H100."]}